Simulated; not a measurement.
{"formula": "CaSiN2", "space_group": "Pbca", "property": "surface energy and band edges", "of": {"face": "(0 1 1)", "termination": "2 N, with Ca at 0.17 Å beneath it as cut"}, "method": {"name": "r²SCAN on a slab", "program": "dft"}, "notes": ["The slab is bare and stoichiometric. A learned potential (PET-OMat) chose its cut and starting positions, from which r²SCAN relaxed it, with its middle held.", "The remaining notes are on the crystal's structure and ground state.", "A real form can lie above another if it is made at high pressure or temperature. DFT can also misrank two forms, as r²SCAN puts rutile above anatase, and hcp Co above bcc.", "The gap in r²SCAN is typically 20 to 30% too narrow, by our tests."], "caution": "Some of these results are doubtful; see the notes after them.", "values": {"surface_energy_J_per_m2": null, "ionisation_energy_eV": null, "electron_affinity_eV": null}, "structure": {"cell": {"a": 5.121, "b": 10.196, "c": 14.788}, "sites": [["Ca", "8c", 0.1521, 0.2257, 0.1875], ["Ca", "8c", 0.241, 0.509, 0.5651], ["Si", "8c", 0.1837, 0.23, 0.4373], ["Si", "8c", 0.2272, 0.5163, 0.812], ["N", "8c", 0.0949, 0.5232, 0.2156], ["N", "8c", 0.1486, 0.7231, 0.0354], ["N", "8c", 0.1953, 0.5732, 0.4091], ["N", "8c", 0.2234, 0.1799, 0.8382]], "relaxed_in": "r²SCAN", "starting_structure": "a measured one from the Crystallography Open Database", "slab": {"atoms": 128, "thickness_A": 16.8, "surface_cell": {"a": 5.12, "b": 17.96, "gamma": 90.0}}}, "ground_state": {"method": "r²SCAN", "program": "dft", "energy_above_hull_meV_per_atom": 14, "magnetic_order": "none"}, "notes_on_the_results": {"notes": ["More than 3.5 Å below the face, neighbouring atoms move 0.7 Å against each other as the slab relaxes, so it may no longer be a piece of this crystal. So its figures are unreliable, and none is given as a value.", "The cut breaks 19.6 Ca–N (2.41 to 2.81 Å) and 4.3 Si–N (1.73 to 1.76 Å) bonds per nm², besides 2.2 Ca–N (3.08 Å) contacts, for the two new faces together.", "The remaining notes are on the crystal's structure and ground state.", "The crystal lies 14 meV per atom above another structure of this formula, one from our own calculations in space group P2_12_12_1."], "on_the_method": {"known_error": "None applies, since it gives no value."}}, "run_times": {"this_property": ["The learned potential PET-OMat, first guess at the structure, which DFT may not use (64 atoms): 13 s on 4 vCPUs (AMD EPYC).", "The learned potential PET-OMat, screening and relaxations of candidate slabs, 4 runs: from 5.1 min (at most 128 atoms, 1 face) to 31 min (at most 200 atoms, 7 faces) on 16 vCPUs (AMD EPYC), summing to 56 min.", "r²SCAN relaxation in a fixed cell, 7 runs (cell with vacuum): from 32 s (64 atoms, 8 k-points, 6 steps) to 6.5 min (192 atoms, 10 k-points, 10 steps) on 16 vCPUs (AMD EPYC), summing to 18 min.", "r²SCAN single point, 15 runs: from 13 s (64 atoms, 6 k-points, cell with vacuum) to 11 min (192 atoms, 44 k-points, cell with vacuum) on 16 vCPUs (AMD EPYC), summing to 32 min.", "r²SCAN single point with band energies, 2 runs (cell with vacuum): 1.8 min (128 atoms, 8 k-points, bands at 18 k-points) and 8.3 min (192 atoms, 12 k-points, bands at 22 k-points) on 16 vCPUs (AMD EPYC).", "r²SCAN single point with band energies (64 atoms, 8 k-points, bands at 1 k-point): 22 s on 4 vCPUs (AMD EPYC).", "HSE06 single point with band energies (64 atoms, 8 k-points, bands at 1 k-point): 35 s on 32 vCPUs (AMD EPYC).", "HSE06 single point (64 atoms, 6 k-points, cell with vacuum): 73 s on 16 vCPUs (AMD EPYC).", "Together these used 32 vCPU-hours.", "These runs were for 4 cuts of its faces together."]}}